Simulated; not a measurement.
{"formula": "Sc3RuAl3Si2", "space_group": "P-62m", "property": "Bader charges", "method": {"name": "r²SCAN, with Bader's analysis of the density", "program": "our DFT code", "known_error": "In our tests on over 100 crystals, our DFT code's and VASP's mean charges of an element differed by 0.01 e in the median, and by about 0.3 e at most, in perchlorates, where our DFT code's match a calculation with all the electrons."}, "notes": ["A Bader charge is not an oxidation state: in a salt it's usually smaller, and in an alloy it also counts how the atoms share the space.", "Our own script averages the atoms' charges, and gives any maximum of the density on a bond between two like atoms of a non-metal or metalloid to those atoms.", "Electrons between the atoms, as in an electride, count as an atom's unless the density has a maximum there."], "structure": {"cell": {"a": 6.589, "c": 4.081}, "sites": [["Sc", "3f", 0.4233, 0, 0], ["Ru", "1a", 0, 0, 0], ["Al", "3g", 0.7629, 0, 0.5], ["Si", "2d", "1/3", "2/3", 0.5]], "relaxed_in": "r²SCAN", "starting_structure": "a calculated one from the Alexandria database"}, "values": {"mean_charges_e": {"Sc": 1.54, "Ru": -3.98, "Al": 1.45, "Si": -2.49}, "mean_basin_volumes_Å3": {"Sc": 11.3, "Ru": 34.2, "Al": 9.1, "Si": 29.0}}, "ground_state": {"method": "r²SCAN", "program": "our DFT code", "energy_above_hull_meV_per_atom": 0, "magnetic_order": "none"}, "run_times": {"this_property": ["Our DFT code, r²SCAN single point with Bader charges (9 atoms, 768 k-points): 29 s on 4 vCPUs (AMD EPYC)."]}}